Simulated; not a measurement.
{"series": "On fluorinated α-Al₂O₃(0001), with 15.3 F per nm², one Al atom takes one OH after another", "what_changes": "their number", "about": "These values are gathered from the members' own records, and the series may have further members that aren't given here. A pair of members is compared in the methods that have both. The methods disagree on it if two put it in opposite orders, each by more than any stated margin, and it's otherwise too close to tell if one is within that margin. Signs are counted likewise. A percentage is null where the mean size is within the margin. Agreement between methods doesn't show that they're right.", "quantities": [{"quantity": "the energy to take up the last ligand from its acid, in eV", "methods_and_checks": ["A model of a step in thermal atomic layer etching. Materials and reagents are varied systematically, so this pair needn't be a known or workable etch. Each value is the energy of its equation's right side less the left, so a large positive one is a very unfavourable step. What isn't in square brackets is a gas. Each gas is the one written molecule, though some would condense or form dimers, as those of Al and Ga do strongly. Plane-wave PAW DFT, with no zero-point terms. Learned potentials proposed the structures, r²SCAN+rVV10 converged them, and any other method is a single point on those. RPBE has no dispersion term, so can put a state that dispersion binds, as it does a large adsorbed molecule, far too high. This sort missed our check against the temperatures at which chlorosilanes and TiCl₄ begin to etch fluoride powders, which tests only an order. Over 17 cases, the energy of an atom's whole removal from one flat face in r²SCAN+rVV10 put 28 of 38 like pairs (74%) in the measured order, where the mark was 75% and chance gives 50%. Those cases rest on seven slabs, and no other ligand or sort of surface was tested. With two or more ligands on the atom, one search alone can miss a far lower form. "], "members": [{"member": "1", "note": "[surface] + H₂O → [Al with 1 OH] + HF. Its own record lists a doubt.", "r²SCAN+rVV10": 0.29, "HSE06-D3(BJ)": 0.22, "rev-vdW-DF2": 0.27, "RPBE": 0.41, "ωB97M-V": 0.25}, {"member": "2", "note": "[Al with 1 OH] + H₂O → [Al with 2 OH] + HF. Its own record lists a doubt.", "r²SCAN+rVV10": 0.32, "HSE06-D3(BJ)": 0.24, "rev-vdW-DF2": 0.29, "RPBE": 0.43, "ωB97M-V": 0.27}, {"member": "3", "note": "[Al with 2 OH] + H₂O → [Al with 3 OH] + HF. Its own record lists a doubt.", "r²SCAN+rVV10": 0.34, "HSE06-D3(BJ)": 0.26, "rev-vdW-DF2": 0.31, "RPBE": 0.46, "ωB97M-V": 0.29}], "agreement": {"margin": 0.03, "all methods but RPBE": {"on_each_member's_sign": {"agree": 3, "disagree": 0}, "on_each_pair's_order": {"agree": 1, "disagree": 0, "too_close_to_tell": 2}}, "all methods": {"on_each_member's_sign": {"agree": 3, "disagree": 0}, "on_each_pair's_order": {"agree": 1, "disagree": 0, "too_close_to_tell": 2}}, "HSE06-D3(BJ) against r²SCAN+rVV10": {"on_each_member's_sign": {"agree": 3, "disagree": 0}, "on_each_pair's_order": {"agree": 1, "disagree": 0, "too_close_to_tell": 2}, "mean_difference": -0.0767, "mean_absolute_difference_as_percent_of_the_mean_size": 24.2, "mean_absolute_difference_in_changes_between_members_as_percent_of_their_mean_size": 20.0}, "rev-vdW-DF2 against r²SCAN+rVV10": {"on_each_member's_sign": {"agree": 3, "disagree": 0}, "on_each_pair's_order": {"agree": 1, "disagree": 0, "too_close_to_tell": 2}, "mean_difference": -0.0267, "mean_absolute_difference_as_percent_of_the_mean_size": 8.4, "mean_absolute_difference_in_changes_between_members_as_percent_of_their_mean_size": 20.0}, "ωB97M-V against r²SCAN+rVV10": {"on_each_member's_sign": {"agree": 3, "disagree": 0}, "on_each_pair's_order": {"agree": 1, "disagree": 0, "too_close_to_tell": 2}, "mean_difference": -0.0467, "mean_absolute_difference_as_percent_of_the_mean_size": 14.7, "mean_absolute_difference_in_changes_between_members_as_percent_of_their_mean_size": 20.0}, "RPBE against r²SCAN+rVV10": {"on_each_member's_sign": {"agree": 3, "disagree": 0}, "on_each_pair's_order": {"agree": 1, "disagree": 0, "too_close_to_tell": 2}, "mean_difference": 0.117, "mean_absolute_difference_as_percent_of_the_mean_size": 36.8, "mean_absolute_difference_in_changes_between_members_as_percent_of_their_mean_size": 20.0}}}, {"quantity": "the energy for the atom to leave with its ligands, in eV", "methods_and_checks": ["A model of a step in thermal atomic layer etching. Materials and reagents are varied systematically, so this pair needn't be a known or workable etch. Each value is the energy of its equation's right side less the left, so a large positive one is a very unfavourable step. What isn't in square brackets is a gas. Each gas is the one written molecule, though some would condense or form dimers, as those of Al and Ga do strongly. Plane-wave PAW DFT, with no zero-point terms. Learned potentials proposed the structures, r²SCAN+rVV10 converged them, and any other method is a single point on those. RPBE has no dispersion term, so can put a state that dispersion binds, as it does a large adsorbed molecule, far too high. This sort missed our check against the temperatures at which chlorosilanes and TiCl₄ begin to etch fluoride powders, which tests only an order. Over 17 cases, the energy of an atom's whole removal from one flat face in r²SCAN+rVV10 put 28 of 38 like pairs (74%) in the measured order, where the mark was 75% and chance gives 50%. Those cases rest on seven slabs, and no other ligand or sort of surface was tested. With two or more ligands on the atom, one search alone can miss a far lower form. "], "members": [{"member": "1", "note": "[Al with 1 OH] → [vacancy] + AlF₂(OH). Its own record lists a doubt.", "r²SCAN+rVV10": 5.02, "HSE06-D3(BJ)": 4.81, "rev-vdW-DF2": 4.18, "RPBE": 2.5, "ωB97M-V": 4.86}, {"member": "2", "note": "[Al with 2 OH] → [vacancy] + AlF(OH)₂. Its own record lists a doubt.", "r²SCAN+rVV10": 5.18, "HSE06-D3(BJ)": 5.03, "rev-vdW-DF2": 4.36, "RPBE": 2.56, "ωB97M-V": 5.06}, {"member": "3", "note": "[Al with 3 OH] → [vacancy] + Al(OH)₃. Its own record lists a doubt.", "r²SCAN+rVV10": 5.35, "HSE06-D3(BJ)": 5.26, "rev-vdW-DF2": 4.55, "RPBE": 2.62, "ωB97M-V": 5.26}], "agreement": {"margin": 0.03, "all methods but RPBE": {"on_each_member's_sign": {"agree": 3, "disagree": 0}, "on_each_pair's_order": {"agree": 3, "disagree": 0}}, "all methods": {"on_each_member's_sign": {"agree": 3, "disagree": 0}, "on_each_pair's_order": {"agree": 3, "disagree": 0}}, "HSE06-D3(BJ) against r²SCAN+rVV10": {"on_each_member's_sign": {"agree": 3, "disagree": 0}, "on_each_pair's_order": {"agree": 3, "disagree": 0}, "mean_difference": -0.15, "mean_absolute_difference_as_percent_of_the_mean_size": 2.9, "mean_absolute_difference_in_changes_between_members_as_percent_of_their_mean_size": 36.4}, "rev-vdW-DF2 against r²SCAN+rVV10": {"on_each_member's_sign": {"agree": 3, "disagree": 0}, "on_each_pair's_order": {"agree": 3, "disagree": 0}, "mean_difference": -0.82, "mean_absolute_difference_as_percent_of_the_mean_size": 15.8, "mean_absolute_difference_in_changes_between_members_as_percent_of_their_mean_size": 12.1}, "ωB97M-V against r²SCAN+rVV10": {"on_each_member's_sign": {"agree": 3, "disagree": 0}, "on_each_pair's_order": {"agree": 3, "disagree": 0}, "mean_difference": -0.123, "mean_absolute_difference_as_percent_of_the_mean_size": 2.4, "mean_absolute_difference_in_changes_between_members_as_percent_of_their_mean_size": 21.2}, "RPBE against r²SCAN+rVV10": {"on_each_member's_sign": {"agree": 3, "disagree": 0}, "on_each_pair's_order": {"agree": 3, "disagree": 0}, "mean_difference": -2.62, "mean_absolute_difference_as_percent_of_the_mean_size": 50.6, "mean_absolute_difference_in_changes_between_members_as_percent_of_their_mean_size": 63.6}}}, {"quantity": "the energy of the whole removal from this site, in eV", "methods_and_checks": ["A model of a step in thermal atomic layer etching. Materials and reagents are varied systematically, so this pair needn't be a known or workable etch. Each value is the energy of its equation's right side less the left, so a large positive one is a very unfavourable step. What isn't in square brackets is a gas. Each gas is the one written molecule, though some would condense or form dimers, as those of Al and Ga do strongly. Plane-wave PAW DFT, with no zero-point terms. Learned potentials proposed the structures, r²SCAN+rVV10 converged them, and any other method is a single point on those. RPBE has no dispersion term, so can put a state that dispersion binds, as it does a large adsorbed molecule, far too high. This sort missed our check against the temperatures at which chlorosilanes and TiCl₄ begin to etch fluoride powders, which tests only an order. Over 17 cases, the energy of an atom's whole removal from one flat face in r²SCAN+rVV10 put 28 of 38 like pairs (74%) in the measured order, where the mark was 75% and chance gives 50%. Those cases rest on seven slabs, and no other ligand or sort of surface was tested. With two or more ligands on the atom, one search alone can miss a far lower form. "], "members": [{"member": "1", "note": "[surface] + H₂O → [vacancy] + AlF₂(OH) + HF. Its own record lists a doubt.", "r²SCAN+rVV10": 5.31, "HSE06-D3(BJ)": 5.03, "rev-vdW-DF2": 4.44, "RPBE": 2.91, "ωB97M-V": 5.1}, {"member": "2", "note": "[surface] + 2 H₂O → [vacancy] + AlF(OH)₂ + 2 HF. Its own record lists a doubt.", "r²SCAN+rVV10": 5.79, "HSE06-D3(BJ)": 5.49, "rev-vdW-DF2": 4.92, "RPBE": 3.4, "ωB97M-V": 5.57}, {"member": "3", "note": "[surface] + 3 H₂O → [vacancy] + Al(OH)₃ + 3 HF. Its own record lists a doubt.", "r²SCAN+rVV10": 6.31, "HSE06-D3(BJ)": 5.98, "rev-vdW-DF2": 5.41, "RPBE": 3.92, "ωB97M-V": 6.07}], "agreement": {"margin": 0.03, "all methods but RPBE": {"on_each_member's_sign": {"agree": 3, "disagree": 0}, "on_each_pair's_order": {"agree": 3, "disagree": 0}}, "all methods": {"on_each_member's_sign": {"agree": 3, "disagree": 0}, "on_each_pair's_order": {"agree": 3, "disagree": 0}}, "HSE06-D3(BJ) against r²SCAN+rVV10": {"on_each_member's_sign": {"agree": 3, "disagree": 0}, "on_each_pair's_order": {"agree": 3, "disagree": 0}, "mean_difference": -0.303, "mean_absolute_difference_as_percent_of_the_mean_size": 5.2, "mean_absolute_difference_in_changes_between_members_as_percent_of_their_mean_size": 5.0}, "rev-vdW-DF2 against r²SCAN+rVV10": {"on_each_member's_sign": {"agree": 3, "disagree": 0}, "on_each_pair's_order": {"agree": 3, "disagree": 0}, "mean_difference": -0.88, "mean_absolute_difference_as_percent_of_the_mean_size": 15.2, "mean_absolute_difference_in_changes_between_members_as_percent_of_their_mean_size": 3.0}, "ωB97M-V against r²SCAN+rVV10": {"on_each_member's_sign": {"agree": 3, "disagree": 0}, "on_each_pair's_order": {"agree": 3, "disagree": 0}, "mean_difference": -0.223, "mean_absolute_difference_as_percent_of_the_mean_size": 3.8, "mean_absolute_difference_in_changes_between_members_as_percent_of_their_mean_size": 3.0}, "RPBE against r²SCAN+rVV10": {"on_each_member's_sign": {"agree": 3, "disagree": 0}, "on_each_pair's_order": {"agree": 3, "disagree": 0}, "mean_difference": -2.39, "mean_absolute_difference_as_percent_of_the_mean_size": 41.2, "mean_absolute_difference_in_changes_between_members_as_percent_of_their_mean_size": 1.0}}}]}